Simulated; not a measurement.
{"formula": "NaTlTeCl6", "space_group": "P-31c", "property": "relaxed structure and formation energy", "method": {"name": "r²SCAN+rVV10", "program": "our DFT code"}, "notes": ["A learned potential took the relaxation's first steps, and DFT finished it. No distortion of lower symmetry was looked for, except any that an order of spins or orbitals brings, so the crystal may be unstable against one.", "The values with spin–orbit coupling rest on a further run, with no atom moved. All the others leave it out. In our tests on six compounds, our DFT code and VASP differed by 0.01 eV per atom on average in the coupling's effect on the formation energy.", "The hull is built from a list of measured and predicted phases of these elements, in the same method. Most of those were relaxed by a learned potential and then loosely by DFT, which in a few left the potential's cell as it was.", "Without spin–orbit coupling, which lowers free atoms of Tl, Pb, Bi and Po, the cohesive energy is too high.", "The formation energy is relative to bcc Na, hcp Tl, trigonal Te and Cl₂ molecules.", "Our list of phases has no other structure of this formula, so none was compared.", "Without spin–orbit coupling, the gap in r²SCAN+rVV10 of a halide of Tl or Pb is typically about 10% too narrow.", "With spin–orbit coupling a gap in r²SCAN+rVV10 is usually too narrow, so it needn't be nearer the real one than the gap without."], "values": {"formation_energy_eV_per_atom": -1.179, "energy_above_hull_meV_per_atom": 37, "cohesive_energy_eV_per_atom": 2.72, "band_gap_eV": 2.63, "gap_is_direct": true, "least_direct_gap_eV": 2.63, "density_g_per_cm3": 3.43, "volume_Å3_per_atom": 30.55, "magnetic_order": "none", "formation_energy_with_spin_orbit_eV_per_atom": -1.152, "band_gap_with_spin_orbit_eV": 2.17, "least_direct_gap_with_spin_orbit_eV": 2.17, "dimensions_of_bonding": 3, "is_polar": false, "nearest_neighbours_Å": {"Te–Cl": 2.56, "Na–Cl": 2.77, "Tl–Cl": 3.13}, "neighbours": {"Na": "6 Cl at 2.77 Å [NaCl₆ octahedron, angles 78 to 95°]", "Tl": "6 Cl at 3.13 Å [TlCl₆ octahedron]", "Te": "6 Cl at 2.56 Å [TeCl₆ octahedron, angles 86 to 95°]", "Cl": "1 Te at 2.56 Å, 1 Na at 2.77 Å and 1 Tl at 3.13 Å"}, "lowest_mixture_of_other_formulas": [{"formula": "Tl2TeCl6", "space_group": "P2_1/c", "share_of_atoms": 0.5, "formation_energy_eV_per_atom": -1.033, "structure_is_by_analogy": true}, {"formula": "TeCl4", "space_group": "C2/c", "share_of_atoms": 0.278, "formation_energy_eV_per_atom": -0.803, "structure_is_from": "the Materials Project"}, {"formula": "NaCl", "space_group": "Fm-3m", "share_of_atoms": 0.222, "formation_energy_eV_per_atom": -2.147, "structure_is_from": "the Materials Project"}], "energy_above_that_mixture_meV_per_atom": 37}, "structure": {"cell": {"a": 6.971, "c": 13.069}, "sites": [["Na", "2c", "1/3", "2/3", 0.25], ["Tl", "2b", 0, 0, 0], ["Te", "2d", "2/3", "1/3", 0.25], ["Cl", "12i", 0.0235, 0.381, 0.6362]], "relaxed_in": "r²SCAN+rVV10", "before_relaxation": {"source": "a calculated one from the Alexandria database", "space_group": "P-31c", "cell": {"a": 7.125, "c": 13.659}, "sites": [["Na", "2c", "1/3", "2/3", 0.25], ["Tl", "2b", 0, 0, 0], ["Te", "2d", "2/3", "1/3", 0.25], ["Cl", "12i", 0.0294, 0.3813, 0.6411]]}}, "notes_on_the_results": {"notes": ["Through its 6 Cl, Na shares edges with 3 Te, and corners with 6 Tl. Through its 6 Cl, Tl shares corners with 6 Na and 6 Te. Through its 6 Cl, Te shares edges with 3 Na, and corners with 6 Tl.", "The Tl₂TeCl₆ in the mixture lies 2 meV per atom below a measured form, which is in space group Fm-3m (COD 1010192).", "No moments survive from a start with parallel spins.", "The band gap is direct, at Γ."], "on_the_method": {"known_error": "On compounds with a large volume per atom in our tests, it missed measured formation enthalpies by 0.06 eV per atom and volumes by 1.7% on average. Its competing phases and elements may have used any of our builds. Put on one zero, their energies agreed within 0.13 meV per atom in nine of ten, but about one magnetic run in fifty ended in another state."}}, "run_times": {"relaxation_and_ground_state": ["The learned potential PET-MAD, first guess at the structure, which DFT may not use (18 atoms): 18 s on 4 vCPUs (AMD EPYC).", "Our DFT code, r²SCAN+rVV10 single point (18 atoms, 32 k-points, spin-polarised): 17 s on 16 vCPUs (Intel Xeon).", "Our DFT code, r²SCAN+rVV10 single point (18 atoms, 12 k-points): 16 s on 4 vCPUs (Intel Xeon).", "Our DFT code, r²SCAN+rVV10 relaxation, 3 runs (18 atoms): from 9 s (75 k-points, 2 steps) to 19 s (32 k-points, 7 steps) on 16 vCPUs (Intel Xeon), summing to 38 s.", "Our DFT code, r²SCAN+rVV10 single point with band energies, 3 runs (18 atoms, 32 k-points): from 10 s (bands at 12 k-points) to 14 s (bands at 15 k-points) on 16 vCPUs (Intel Xeon), summing to 35 s.", "Our DFT code, r²SCAN+rVV10+SOC single point with band energies, 2 runs (18 atoms, 12 k-points): 19 s (bands at 8 k-points) and 24 s (with a search for the band edges over many further k-points) on 16 vCPUs (Intel Xeon).", "Together these used 38 vCPU-minutes."]}}